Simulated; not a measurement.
{"material": "bilayer NbS₂", "family": "van der Waals bilayers", "design": {"layer": "NbS2"}, "joint": "bilayer NbS₂", "method": "Two layers in vacuum, at 0 K, with their atoms and lattice relaxed in r²SCAN+rVV10 (PAW, 500 eV, and 700 eV for the lattice). They are also pressed up to 1.2 Å closer and relaxed again, and the lower minimum is kept. Stiffnesses are those between the layers' centres of mass, with each plane of atoms free to move as a whole, and that for shear is the mean of two directions. The parted layers keep the joint's lattice. Where a crystal has two unlike gaps that alternate, only one is calculated. Band gaps are found on a k-mesh, where any spin–orbit shift is r²SCAN's, and any shift to HSE06 is interpolated from a mesh that may be coarser. Energies and forces have no spin–orbit coupling or dipole correction. No other stacking, magnetic order or charge-density wave is sought.", "check_against_measurements": {"summary": "Against the shear modes of few-layer graphene, hBN and 18 stacks of chalcogenides, measured by Raman scattering or pump and probe, the mean shear stiffness was 38% off in a change between two of them, and it met the check's bar only without Bi₂Te₃ (Zhao et al., 2014), which had been set aside beforehand. It was too low in every case, and by 26 to 62% in the tellurides, among them MnBi₂Te₄ (Bartram et al., 2022), the only magnet or ternary, and one crystal's softer direction was threefold off (Froehlicher et al., 2017). Against breathing modes the normal stiffness was too low in 17 of 20 crystals, and most of its error is from Bi₂Te₃ and MnBi₂Te₄, whose measurements others contradict. The gap was 0.15 Å wider on average than 26 bulk crystals' (Crystallography Open Database), or 0.08 Å without the four whose outermost atoms are pnictogens. The work of separation missed its bar, and at 0.19 J/m² off in a change did no better than predicting none.", "properties": {"shear stiffness": {"bar": "met", "least_change_taken_as_resolved": "40%"}, "normal stiffness": {"bar": "missed, with an error in a change of 76% on all 20 crystals, against a bar of 28%, and 104% for predicting no change", "least_change_taken_as_resolved": "80%"}, "gap between the layers": {"bar": "missed, with an error in a change of 0.33 Å, against a bar of 0.15, and 0.64 for predicting no change", "least_change_taken_as_resolved": "0.35 Å"}}, "failed": {"work of separation": "an error in a change of 0.19 J/m², against a bar of 0.10 and 0.19 for predicting no change"}}, "start": "The layers began as they lie in a library's structure of the crystal, which a learned potential had relaxed. Their gap began at 3.19 Å. Once relaxed, they were pressed 1.2 Å closer and relaxed again, which led to the same energy, within 0.002 J/m².", "spins": "The calculation has no spin polarisation.", "k_mesh": [19, 19], "values": {"normal_stiffness_GPa_per_nm": 76.7, "breathing_mode_per_cm": 40.0, "breathing_mode_share_of_rigid_motion": 1.0, "shear_stiffness_GPa_per_nm": 24.5, "shear_modes_per_cm": [22.6, 22.6], "gap_between_outermost_nuclei_angstrom": 2.921, "nearest_atoms": "S–S", "nearest_distance_angstrom": 3.5, "work_of_separation_J_per_m2": 0.367, "rigid_pull_angstrom_and_J_per_m2": [[-0.361, 0.0771], [-0.181, 0.016], [-0.001, 0.0], [0.179, 0.0107], [0.359, 0.0358], [0.539, 0.0674], [0.719, 0.1005], [0.899, 0.1325], [1.079, 0.1619]], "one_layer_as_it_lies_in_the_joint": {"method": "r²SCAN+rVV10 without spin–orbit coupling", "band_gap_eV": 0}, "bilayer": {"method": "r²SCAN+rVV10 without spin–orbit coupling", "band_gap_eV": 0}}, "structure_before_relaxing": {"lattice_angstrom": [[3.3688, 0.0, 0.0], [-1.6844, 2.9174, 0.0], [0.0, 0.0, 25.92]], "symbols": ["Nb", "S", "S", "Nb", "S", "S"], "positions_angstrom": [[0.0, 0.0, 9.804], [1.684, 0.972, 11.367], [1.684, 0.972, 8.241], [0.0, 0.0, 16.116], [0.0, 1.945, 17.679], [0.0, 1.945, 14.553]], "layer": [0, 0, 0, 1, 1, 1]}, "structure": {"lattice_angstrom": [[3.3399, 0.0, 0.0], [-1.6699, 2.8924, 0.0], [0.0, 0.0, 25.92]], "symbols": ["Nb", "S", "S", "Nb", "S", "S"], "positions_angstrom": [[0.0, 0.0, 9.952], [1.67, 0.964, 11.5], [1.67, 0.964, 8.394], [0.0, 0.0, 15.969], [0.0, 1.928, 17.527], [0.0, 1.928, 14.421]], "layer": [0, 0, 0, 1, 1, 1]}, "run_times": ["r²SCAN+rVV10 relaxation of the lattice in the DFT code, 2 runs (6 atoms): 77 to 129 s each on 4 vCPUs (Intel Xeon).", "r²SCAN+rVV10 relaxation, 3 runs (3 to 6 atoms): 9 to 44 s each on 4 vCPUs (Intel Xeon).", "r²SCAN+rVV10 single points, 6 runs (6 atoms): 62 to 382 s each on 4 vCPUs (Intel Xeon).", "r²SCAN+rVV10 band edges, 2 runs (3 to 6 atoms): 3 to 28 s each on 16 vCPUs (AMD EPYC, Intel Xeon)."]}